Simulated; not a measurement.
{"formula": "ZrTi2Co", "space_group": "Cmcm", "property": "electric field gradients and quadrupole couplings", "method": {"name": "r²SCAN", "program": "dft", "known_error": "In our tests on 74 crystals, 83 quadrupole couplings of various elements lay typically 10% from the measured ones, and within 25% four times in five, though small ones can be far off."}, "notes": ["The gradients are for atoms at rest. Vzz is the tensor's principal value of largest size. A coupling is the size of eQVzz/h, for the isotope's tabulated quadrupole moment Q (Stone, IAEA, INDC(NDS)-0833, 2021).", "The remaining notes are on the crystal's structure and ground state.", "r²SCAN puts the magnetic metals Cr, Fe and Co too low in energy beside many of their compounds, so one that has been made can seem unstable, most of all where that element is among its competing phases."], "caution": "Some of these results are doubtful; see the notes after them.", "structure": {"cell": {"a": 4.204, "b": 10.092, "c": 6.32}, "sites": [["Zr", "4c", 0, 0.0548, 0.25], ["Ti", "8f", 0, 0.3528, 0.039], ["Co", "4c", 0, 0.7942, 0.25]], "relaxed_in": "r²SCAN", "starting_structure": "a calculated one from the Open Quantum Materials Database"}, "values": {"sites": {"Zr": {"Vzz_1e21_V_per_m2": -7.02, "asymmetry": 0.65, "isotope": "91Zr", "quadrupole_coupling_size_MHz": 29.9, "highest_NQR_line_MHz": 8.38}, "Ti": {"Vzz_1e21_V_per_m2": 3.42, "asymmetry": 0.3, "isotope": "49Ti", "quadrupole_coupling_size_MHz": 20.4, "highest_NQR_line_MHz": 4.34}, "Co": {"Vzz_1e21_V_per_m2": -1.9, "asymmetry": 0.52, "Vzz_axis": "along a", "isotope": "59Co", "quadrupole_coupling_size_MHz": 19.2, "highest_NQR_line_MHz": 4.01}}}, "ground_state": {"method": "r²SCAN", "program": "dft", "energy_above_hull_meV_per_atom": 45, "magnetic_order": "none"}, "notes_on_the_results": {"notes": ["By Löwdin's projections, Co's d orbitals hold 7.90 electrons, and dxy + dx²−y² − (dxz + dyz)/2 − dz² is +0.05, with z along the axis of Vzz. These counts move charge from anions to cations, so they compare only between sites with like neighbours, and to about 0.03 electron. A positive imbalance makes Vzz more positive, but uneven p orbitals, which aren't counted, often outweigh it.", "At Zr and Ti, a coarser mesh of k-points may change the gradient by up to a quarter, or by 0.04 × 10²¹ V/m² where it is small."]}, "run_times": {"this_property": ["r²SCAN single point with electric field gradients, 2 runs (8 atoms): 14 s (1,350 k-points) and 25 s (3,000 k-points) on 16 vCPUs (AMD EPYC).", "r²SCAN single point (8 atoms, 648 k-points): 39 s on 4 vCPUs (AMD EPYC).", "Together these used 13 vCPU-minutes."]}}